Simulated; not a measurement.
{"formula": "Ba2La3Te6", "space_group": "C2/m", "property": "orbital make-up of the electronic states", "method": {"name": "r²SCAN+rVV10, with Löwdin's projections of the states", "program": "our DFT code", "known_error": "In our tests on 61 crystals, our DFT code and VASP agreed within 0.05 eV on a centre and 1 point on a share nine times in ten, but another choice of orbitals often changes a share by 10 to 60% of itself, and typically moves a centre by 0.1 eV, or by 0.3 for an early metal's d and 0.7 for a metal's p."}, "notes": ["Our DFT code projects the states on free atoms' orbitals, made orthogonal by Löwdin's method, and our own script averages over energy, so counts and shares are approximate.", "A shell's centre is the mean energy of the middle 80% of its filled states, over all its element's atoms, and its marks are the means around their 10% and 90% points. Its count includes its share of the bonds, so a formally empty shell has one too.", "Energies are from the Fermi level, and states are counted down to −12 eV, or −17 for Ba 5p, La 5d, Te 5s and Te 5p. A shell may have gaps between its marks, so its centre is a mean and needn't be a level. Weight in a distant band can pull a mark far out, and the centre too.", "Densities of states are of both spins, and are converged to about 5%, except beside narrow peaks and in dips. Those at the Fermi level are averaged over about 0.1 eV, so beside a steep edge they take in its tail.", "The rest of the states lies in shells that aren't named, such as most elements' outer s, or in no orbital, as between the atoms. Most metals' empty p shells aren't projected on, so their neighbours' counts and shares take in part of that weight.", "The empty d shell of Ba is projected on for the shares, and not for the counts.", "The d shells of Ba and La are wide enough to take in part of the neighbours' states, so their weight in the filled states and at the Fermi level can be too high.", "The f shell of La is empty in the free atom, so its count is mixed in from other states, and its weight in the filled states and at the Fermi level depends much on the projection.", "These states are calculated without spin–orbit coupling, which would split Ba 5p and Te 5p."], "values": {"filled_shells": {"Ba 5p": {"electrons_per_atom": 6.0, "centre_eV": -14.6, "lower_mark_eV": -14.7, "upper_mark_eV": -14.0}, "La 5d": {"electrons_per_atom": 1.9, "centre_eV": null, "lower_mark_eV": null, "upper_mark_eV": -1.2}, "La 4f": {"electrons_per_atom": 0.2, "centre_eV": -2.75, "lower_mark_eV": -4.8, "upper_mark_eV": -1.6}, "Te 5s": {"electrons_per_atom": 1.7, "centre_eV": -11.61, "lower_mark_eV": -12.0, "upper_mark_eV": -11.4}, "Te 5p": {"electrons_per_atom": 4.8, "centre_eV": -3.28, "lower_mark_eV": -4.2, "upper_mark_eV": -2.5}}, "states_at_the_fermi_level_per_eV_per_atom": 0.34, "mean_states_per_eV_per_atom_in_ranges_from_the_fermi_level": {"−1.5 to 0 eV": 0.061, "−0.3 to 0 eV": 0.25, "0 to 0.3 eV": 0.52, "0 to 1.5 eV": 2.77}, "shares_at_the_fermi_level_percent": {"La 5d": 59, "Ba 5d": 23, "Te 5p": 7, "La 4f": 6, "the rest": 5}, "states_at_the_fermi_level_per_eV_per_atom_of_its_element": {"Ba 5d": 0.43, "La 5d": 0.72, "La 4f": 0.078, "Te 5s": 0.001, "Te 5p": 0.041}}, "structure": {"cell": {"a": 8.042, "b": 13.922, "c": 8.424, "beta": 108.51}, "sites": [["Ba", "4g", 0, 0.1669, 0], ["La", "2c", 0, 0, 0.5], ["La", "4h", 0, 0.3339, 0.5], ["Te", "4i", 0.2591, 0, 0.27], ["Te", "8j", 0.244, 0.1655, 0.729]], "relaxed_in": "r²SCAN+rVV10", "starting_structure": "a calculated one from the Alexandria database"}, "ground_state": {"method": "r²SCAN+rVV10", "program": "our DFT code", "energy_above_hull_meV_per_atom": 49, "magnetic_order": "none"}, "notes_on_the_results": {"notes": ["Part of La 5d lies far down, among the s bands, which pull its lower mark down to −9.4 eV, and can pull its centre too, which comes out at −3.68 eV, so neither is given as a value.", "Within 1.5 eV of the Fermi level the density of states, per eV and atom and averaged over about 0.1 eV, is highest (9.91) at +1.20 eV. It stays above half of that from +1.02 to +1.33 eV. Unaveraged, it is under 0.002, as in a gap or a very light band, from about −2.04 to −0.49 eV."]}, "run_times": {"this_property": ["Our DFT code, r²SCAN+rVV10 single point with density of states, 2 runs (11 atoms, 180 k-points, 900-point k-mesh for the density of states): 82 to 88 s each on 16 vCPUs (AMD EPYC).", "Of these, the runs added for the analysis of the shells (methods run: r²SCAN+rVV10) used 23 vCPU-minutes.", "Of these, the runs added for the analysis of the Fermi level (methods run: r²SCAN+rVV10) used 22 vCPU-minutes.", "A calculation may also rest on runs that weren't added for it."]}}